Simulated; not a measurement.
{"formula": "Sb2S3", "space_group": "Pnma", "property": "relaxed structure and ground state", "method": {"name": "PBE0", "program": "dft", "in_general": "The crystal is relaxed with density functional theory in a plane-wave PAW code, using PBE0, a hybrid functional with a quarter of exact exchange, with spin. DFT starts from a learned potential's guess (PET-MAD or PET-OMat) where that lies near the starting structure, and from the starting structure too where the guess goes far. A few collinear magnetic orders are tried wherever a moment survives, and the relaxation keeps the starting symmetry unless such an order lowers it. All this is at 0 K, for perfectly ordered crystals, without zero-point energy, spin–orbit coupling, a Hubbard U or long-range dispersion forces. Here r²SCAN relaxes each crystal first and searches its magnetic orders. PBE0 then relaxes it again on a coarser k-mesh, and its energy is corrected to the usual mesh by the change that r²SCAN shows between the two. In HSE06, where we tested it, that leaves an error of about 2 meV per atom in an insulator, and up to 20 in a metal. Where both functionals give a crystal no moments and a gap of over 0.15 eV, and r²SCAN shows that the coarser mesh displaces its structure, that is corrected in the same way."}, "values": {"volume_Å3_per_atom": 26.18, "density_g_per_cm3": 4.31, "formation_energy_eV_per_atom": -0.265, "band_gap_eV": 2.56, "least_direct_gap_eV": 2.71, "magnetic_order": "none"}, "structure": {"cell": {"a": 12.019, "b": 3.82, "c": 11.406}, "sites": [["Sb", "4c", 0.0372, 0.25, 0.174], ["Sb", "4c", 0.3605, 0.25, 0.9663], ["S", "4c", 0.0459, 0.25, 0.62], ["S", "4c", 0.1966, 0.25, 0.3138], ["S", "4c", 0.3753, 0.25, 0.5629]], "relaxed_in": "PBE0", "starting_structure": "a measured one from the Crystallography Open Database", "before_relaxation": {"space_group": "Pnma", "cell": {"a": 11.314, "b": 3.837, "c": 11.234}, "sites": [["Sb", "4c", 0.0294, 0.25, 0.174], ["Sb", "4c", 0.3506, 0.25, 0.964], ["S", "4c", 0.0498, 0.25, 0.623], ["S", "4c", 0.2078, 0.25, 0.3081], ["S", "4c", 0.3751, 0.25, 0.5612]]}}, "measured": ["Measured at 293 K: a = 11.314 Å, b = 3.837 Å and c = 11.234 Å (Kyono et al., Physics and Chemistry of Minerals, 2002; COD 9007051). The relaxed volume is 7.4% larger. In the measured cell, the relaxed fractional coordinates put every atom within 0.15 Å of its measured place."], "notes_on_the_results": {"notes": ["Relaxed Sb₂S₃: space group Pnma, 20 atoms in the primitive cell, 26.18 Å³ per atom, 4.31 g/cm³", "Neighbours: Sb1 has 6 S (3 at 2.49 to 2.52 and 3 at 3.19 to 3.33 Å) [SbS₃ trigonal pyramid]. Sb2 has 5 S (1 at 2.44, 2 at 2.67 and 2 at 2.83 Å). S1 has 5 Sb (1 at 2.44, 2 at 2.83 and 2 at 3.19 Å). S2 has 3 Sb (1 at 2.49 and 2 at 2.67 Å). S3 has 3 Sb (2 at 2.52 and 1 at 3.33 Å, the nearest two 98° apart). The shortest Sb–Sb distance is 3.82 Å.", "The strongest bonds, judged by their lengths, form chains, and the shortest contact between those is Sb–S at 3.33 Å.", "Formation energy: −0.265 eV per atom, from rhombohedral Sb (space group R-3m) and orthorhombic S₈ (space group Fddd).", "Magnetism: no moments.", "r²SCAN had relaxed the crystal to 26.00 Å³ per atom.", "Band gap (PBE0): 2.56 eV, indirect, from Γ to the zone-boundary point k = (0, 0, 0.5). At their nearest, the two edges' k-points lie 0.28 Å⁻¹ apart. The least direct gap is 2.71 eV, at a point near k = (0, 0, 0.44). On this structure r²SCAN's gap is 1.60 eV, and its least direct gap is 1.66 eV. Here k is in the reciprocal axes of the conventional cell."]}, "run_times": {"this_calculation": ["r²SCAN single point, 2 runs (20 atoms): 9 s (12 k-points) and 47 s (20 k-points, spin-polarised) on 4 vCPUs (Intel Xeon).", "r²SCAN single point (20 atoms, 90 k-points): 9 s on 16 vCPUs (Intel Xeon).", "r²SCAN relaxation, 2 runs (20 atoms): 41 s (90 k-points, 2 steps) and 2.2 min (20 k-points, 8 steps) on 16 vCPUs (Intel Xeon).", "PBE0 relaxation (20 atoms, 12 k-points, 7 steps): 19 min on 16 vCPUs (Intel Xeon).", "r²SCAN single point with band energies, 2 runs (20 atoms, 20 k-points): 7 s (bands at 21 k-points) and 12 s (bands at 59 k-points) on 16 vCPUs.", "r²SCAN single point with band energies, 2 runs (20 atoms, 20 k-points): 11 s (bands at 2 k-points) and 24 s (bands at 17 k-points) on 4 vCPUs (Intel Xeon).", "PBE0 single point with band energies (20 atoms, 24 k-points, bands at 2 k-points): 2.2 min on 32 vCPUs (AMD EPYC).", "Together these used 7.3 vCPU-hours."]}}